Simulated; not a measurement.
{"formula": "Cu2InGaTe4", "space_group": "I-42m", "property": "electric field gradients and quadrupole couplings", "method": {"name": "r²SCAN+rVV10", "program": "dft", "known_error": "In our tests on 74 crystals, 83 quadrupole couplings of various elements lay typically 10% from the measured ones, and within 25% four times in five, though small ones can be far off."}, "notes": ["The gradients are for atoms at rest. Vzz is the tensor's principal value of largest size. A coupling is the size of eQVzz/h, for the isotope's tabulated quadrupole moment Q (Stone, IAEA, INDC(NDS)-0833, 2021).", "Spin–orbit coupling is left out, which can move the gradients at and beside In and Te. In our tests it moved some heavy elements' by next to nothing, and Bi's in Bi₂Se₃ by over half.", "The remaining notes are on the crystal's structure and ground state.", "The ground state's two gaps alone don't show whether spin–orbit coupling has inverted the bands.", "r²SCAN+rVV10 puts Cu's and Ag's filled d levels too high, so such a compound's gap is typically 0.6 to 1.1 eV too narrow, and can close.", "With spin–orbit coupling a gap in r²SCAN+rVV10 is usually too narrow, unless the bands are inverted, so it needn't be nearer the real one than the gap without."], "structure": {"cell": {"a": 6.108, "c": 12.147}, "sites": [["Cu", "4d", 0, 0.5, 0.25], ["In", "2a", 0, 0, 0], ["Ga", "2b", 0, 0, 0.5], ["Te", "8i", 0.2376, 0.2376, 0.3631]], "relaxed_in": "r²SCAN+rVV10", "starting_structure": "a calculated one from the Alexandria database"}, "values": {"sites": {"Cu": {"Vzz_1e21_V_per_m2": -0.65, "asymmetry": 0.0, "Vzz_axis": "along c", "isotope": "63Cu", "quadrupole_coupling_size_MHz": 3.45, "highest_NQR_line_MHz": 1.72}, "In": {"Vzz_1e21_V_per_m2": 0.84, "asymmetry": 0.0, "isotope": "115In", "quadrupole_coupling_size_MHz": 15.7, "highest_NQR_line_MHz": 2.62}, "Ga": {"Vzz_1e21_V_per_m2": -0.82, "asymmetry": 0.0, "isotope": "69Ga", "quadrupole_coupling_size_MHz": 3.41, "highest_NQR_line_MHz": 1.7}, "Te": {"Vzz_1e21_V_per_m2": -26.9, "asymmetry": 0.63}}}, "ground_state": {"method": "r²SCAN+rVV10", "program": "dft", "energy_above_hull_meV_per_atom": 4, "magnetic_order": "none"}, "notes_on_the_results": {"notes": ["By Löwdin's projections, Cu's d orbitals hold 9.84 electrons, and dxy + dx²−y² − (dxz + dyz)/2 − dz² is −0.02, with z along the axis of Vzz. These counts move charge from anions to cations, so they compare only between sites with like neighbours, and to about 0.03 electron. A positive imbalance makes Vzz more positive, but uneven p orbitals, which aren't counted, often outweigh it."]}, "run_times": {"this_property": ["r²SCAN+rVV10 single point with electric field gradients (8 atoms, 200 k-points): 14 s on 4 vCPUs (AMD EPYC).", "r²SCAN+rVV10 single point (8 atoms, 200 k-points): 38 s on 4 vCPUs (AMD EPYC).", "Together these used 3.5 vCPU-minutes."]}}